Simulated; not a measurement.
{"formula": "C12H10MnN2O6", "space_group": "C2/c", "property": "band gap", "method": {"name": "HSE06, without phonons or spin–orbit coupling", "program": "dft", "known_error": "In our tests on eight chalcogenides of divalent manganese, HSE06 missed the measured gap by 0.3 eV on average, and was about 1 eV too narrow in the one oxide."}, "notes": ["Whether the gap is direct is judged in the zone of the magnetic cell, which is twice as large as the crystal's primitive cell and folds its bands.", "Excitations within a partly filled d shell can absorb light far below this gap.", "The remaining notes are on the crystal's structure and ground state.", "r²SCAN+rVV10 can choose the wrong magnetic order, or give one to a crystal that really has none."], "structure": {"cell": {"a": 11.337, "b": 7.966, "c": 12.618, "beta": 98.48}, "sites": [["N", "8f", 0.0718, 0.0755, 0.3421], ["H", "8f", 0.1211, 0.3045, 0.0292], ["H", "8f", 0.1601, 0.2188, 0.4637], ["H", "8f", 0.1933, 0.4396, 0.2033], ["H", "8f", 0.2127, 0.028, 0.0865], ["H", "8f", 0.2553, 0.2737, 0.2619], ["Mn", "4e", 0, 0.2964, 0.25], ["C", "8f", 0.0282, 0.3751, 0.6451], ["C", "8f", 0.0292, 0.0756, 0.8066], ["C", "8f", 0.0406, 0.2146, 0.8757], ["C", "8f", 0.1098, 0.1975, 0.9759], ["C", "8f", 0.1327, 0.0919, 0.4403], ["C", "8f", 0.1585, 0.0433, 0.0088], ["O", "8f", 0.0293, 0.4887, 0.3686], ["O", "8f", 0.1392, 0.3621, 0.6712], ["O", "8f", 0.1843, 0.319, 0.2174]], "relaxed_in": "r²SCAN+rVV10", "starting_structure": "a measured one from the Crystallography Open Database"}, "values": {"band_gap_eV": 2.87, "gap_type": "direct", "least_direct_gap_eV": 2.87}, "ground_state": {"method": "r²SCAN+rVV10", "program": "dft", "energy_above_hull_meV_per_atom": 186, "band_gap_eV": 1.45, "magnetic_order": "antiferromagnetic"}, "notes_on_the_results": {"notes": ["The remaining notes are on the crystal's structure and ground state.", "Its volume ends 5% smaller than in the measured structure from which it began. The calculation leaves out thermal and zero-point expansion."]}, "run_times": {"this_property": ["HSE06 single point with band energies (124 atoms, 4 k-points, bands at 7 k-points, spin-polarised): 4.2 min on 32 vCPUs (AMD EPYC)."]}}